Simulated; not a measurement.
{"formula": "TiPtGa2", "space_group": "Cmcm", "property": "magnetic ground state among collinear orders", "method": {"name": "r²SCAN", "program": "dft", "known_error": "On metals with no moment on V to Ni or in an f shell in our tests, it told rightly whether a magnet has a net moment or is an antiferromagnet in 4 of 7, gave moments to 7 of 18 that have no magnetic order, and made weak magnets' moments several times too large. Its competing phases and elements may have used any of our builds. Put on one zero, their energies agreed within 0.13 meV per atom in nine of ten, but about one magnetic run in fifty ended in another state."}, "notes": ["The moments are spins alone, and a site's is that within a sphere whose radius is about 0.4 of its atom's shortest bond.", "The values with spin–orbit coupling rest on a further run, with no atom moved and the spins started along c. All the others leave it out.", "The polarisation is averaged over about 0.1 eV."], "caution": "Some of these results are doubtful; see the notes after them.", "values": {"magnetic_order": "ferromagnetic", "kind_of_order_is_decided_in_this_method": false, "net_moment_μB_per_formula_unit": 0.49, "magnetisation_T": 0.09, "site_moments_μB": {"Ti": 0.44}, "spin_polarisation_at_fermi_level_percent": 38, "with_spin_orbit": {"sizes_of_spin_moments_μB": {"Ti": 0.46}, "net_spin_moment_μB_per_formula_unit": 0.52}, "without_it_on_the_same_k_points": {"sizes_of_spin_moments_μB": {"Ti": 0.45}, "net_spin_moment_μB_per_formula_unit": 0.51}, "list_of_orders": [{"order": "parallel spins", "energy_meV_per_magnetic_atom": 0}, {"order": "spins opposed in half of the Ti–Ti pairs at 3.55 Å, none at 4.12 Å and all at 5.26 Å", "energy_meV_per_magnetic_atom": 1.9}, {"order": "spins opposed in half of the Ti–Ti pairs at 3.55 Å, all at 4.12 Å and half at 5.26 Å", "energy_meV_per_magnetic_atom": 7.8}, {"order": "spins opposed in none of the Ti–Ti pairs at 3.55 Å, all at 4.12 Å and half at 5.26 Å", "energy_meV_per_magnetic_atom": 7.8}, {"order": "spins opposed in all of the Ti–Ti pairs at 3.55 Å, all at 4.12 Å and half at 5.26 Å", "energy_meV_per_magnetic_atom": 16.0}]}, "structure": {"cell": {"a": 4.121, "b": 9.682, "c": 6.356}, "sites": [["Ti", "4c", 0, 0.0816, 0.25], ["Pt", "4c", 0, 0.8005, 0.25], ["Ga", "8f", 0, 0.3744, 0.0413]], "relaxed_in": "r²SCAN", "starting_structure": "a calculated one from the Alexandria database"}, "ground_state": {"method": "r²SCAN", "program": "dft", "energy_above_hull_meV_per_atom": 68}, "notes_on_the_results": {"notes": ["By their coarse meshes of k-points, the list's energies can be several meV off.", "The magnetic order is undecided, since the lowest states are too close to rank with confidence. One of them has opposed spins and no net moment, and the values are for another. DFT often gives a metal weak moments that the real one lacks, so this one's may not be real.", "This is the lowest state found from ten collinear starts. The list's distances and energies, per Ti, are from rougher runs with fewer k-points, on the structure relaxed from parallel spins. With the two compared states relaxed and with the full k-points, the best other state lies 1.9 meV per Ti higher. The list leaves out further states, from +10.1 up."]}}